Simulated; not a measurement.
{"formula": "ZrCu3Ga", "space_group": "P2_1/m", "property": "optical response and colour of a metal", "method": {"name": "r²SCAN", "program": "dft", "known_error": "In our tests on 21 metals, its reflectance near 633 nm missed the measured one by 4 percentage points in the median, but by 19 to 28 in copper, TiN and AuAl₂, and in an earlier test by 38 in VN."}, "notes": ["The spectrum is that of independent particles, without local fields or spin–orbit coupling. The free electrons' damping isn't calculated, but taken as 0.1 eV. The transitions between bands are smeared by 0.1 eV, and their lifetimes, which would smooth peaks and dips, are left out.", "A reflectance is a flat surface's at normal incidence, and the colour is that of its mirror reflection in daylight. They and ε are means over polarisations. The film is free-standing and has that mean ε, and the sunlight is AM1.5G. The sphere is far smaller than the wavelength, and a value for a range is a mean over photon energy.", "r²SCAN puts the filled d bands of Cu too high, so any transitions from them begin too low, in a true metal by some tenths of an eV.", "The lowest plasmon is taken as the first energy at which ε₁ rises through zero with an ε₂ under 2, or under 5 if that zero is sharp. The strongest peak of energy loss can lie far higher. Over 8 eV ε₁ often grazes zero, so the plasmon can be many eV wide, and another zero could have counted. Its energy hasn't been tested against measurement."], "structure": {"cell": {"a": 5.707, "b": 4.077, "c": 6.609, "beta": 110.54}, "sites": [["Zr", "2e", 0.1697, 0.25, 0.1973], ["Cu", "2e", 0.1651, 0.25, 0.7758], ["Cu", "2e", 0.4992, 0.25, 0.6239], ["Cu", "2e", 0.636, 0.25, 0.021], ["Ga", "2e", 0.7937, 0.25, 0.4333]], "relaxed_in": "r²SCAN", "starting_structure": "a calculated one from the Alexandria database"}, "values": {"unscreened_plasma_energy_of_free_electrons_eV": 3.95, "least_unscreened_plasma_energy_over_polarisations_eV": 2.91, "polarisation_of_plasmon_and_onset": "in the direction in which the crystal conducts best", "lowest_plasmon_eV": 14.57, "interband_onset_eV": null, "reflectance_percent": {"450 nm": 49, "550 nm": 51, "633 nm": 57, "650 nm": 57}, "permittivity_at_633_nm": {"ε1": -3.9, "ε2": 19}, "interband_ε2": {"0.5 eV": 66, "0.75 eV": 55, "1 eV": 42, "1.25 eV": 34, "1.5 eV": 26, "2 eV": 18, "3 eV": 15, "5 eV": 9.8}, "plasmonic_quality_−ε1/ε2_at_633_nm": 0.21, "colour_CIELAB": {"L*": 77, "a*": 4, "b*": 4, "C*": 6}, "sunlight_absorbed_by_an_opaque_piece_percent": 40, "daylight_through_a_10_nm_film_percent": 28, "width_of_hyperbolic_range_eV": 0.0, "absorption_of_a_small_sphere_in_water_um2_per_um3": {"400 to 700 nm": 16, "700 to 1350 nm": 4.9}, "mean_interband_ε2_from_800_to_2500_nm": 43}, "ground_state": {"method": "r²SCAN", "program": "dft", "energy_above_hull_meV_per_atom": 97, "magnetic_order": "none"}, "notes_on_the_results": {"notes": ["The free electrons' plasma energy is 3.95 eV (5.0 along b, 3.7 at 4° from a and 2.9 nearly perpendicular to the ab plane). The plasmon is given for light polarised in the direction in which the crystal conducts best. That polarisation's ε₁ first rises through zero at 2.17 eV, but with an ε₂ of 13 that is too damped to count as a plasmon. The lowest zero that is sharp, or has little loss, is the plasmon at 14.57 eV.", "For light polarised in the direction in which the crystal conducts best, the ε₂ of the transitions between bands is already over 1 at 0.3 eV, the lowest energy that is looked at, so no onset is given. A clear window, in which it stays under 1 just above the plasmon, is looked for only where the plasmon lies under 5 eV.", "At 633 nm, depending on the polarisation, the reflectance runs from 51 to 61%, a contrast of 10 points.", "The absorption of a small sphere of it in water has no strong, clear peak between 0.5 and 5 eV, but rises to 54 μm² per μm³ by 5 eV. The sphere's plasmon needs ε₁ near −3.5 and a small ε₂.", "From 2.17 eV to 3.74 eV, ε₁ is negative for one polarisation and positive for another, and that is the widest of several such stretches. But to count as hyperbolic it has to be larger in size than ε₂ in both, and no such range is 0.05 eV wide. Within that stretch it comes nearest at 2.78 eV, where ε is −3.9 + 15i perpendicular to the bc plane and 3.9 + 14i along b."]}, "run_times": {"this_property": ["r²SCAN single point with independent-particle optics (10 atoms, 420 k-points, 210-point k-mesh for the optics, 139 bands, k·p interpolation between the k-points): 3.3 min on 4 vCPUs (Intel Xeon)."]}}